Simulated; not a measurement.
{"formula": "Pd2PtBi4", "space_group": "R-3m", "property": "optical response and colour of a metal", "method": {"name": "r²SCAN", "program": "dft", "known_error": "In our tests on 21 metals, its reflectance near 633 nm missed the measured one by 4 percentage points in the median, but by 19 to 28 in copper, TiN and AuAl₂, and in an earlier test by 38 in VN."}, "notes": ["The spectrum is that of independent particles, without local fields or spin–orbit coupling. The free electrons' damping isn't calculated, but taken as 0.1 eV. The transitions between bands are smeared by 0.1 eV, and their lifetimes, which would smooth peaks and dips, are left out.", "A reflectance is a flat surface's at normal incidence, and the colour is that of its mirror reflection in daylight. They and ε are means over polarisations. The film is free-standing and has that mean ε, and the sunlight is AM1.5G. The sphere is far smaller than the wavelength, and a value for a range is a mean over photon energy.", "The lowest plasmon is taken as the first energy at which ε₁ rises through zero with an ε₂ under 2, or under 5 if that zero is sharp. The strongest peak of energy loss can lie far higher. Over 8 eV ε₁ often grazes zero, so the plasmon can be many eV wide, and another zero could have counted. Its energy hasn't been tested against measurement."], "values": {"unscreened_plasma_energy_of_free_electrons_eV": 6.12, "least_unscreened_plasma_energy_over_polarisations_eV": 5.68, "polarisation_of_plasmon_and_onset": "across c", "lowest_plasmon_eV": 13.6, "interband_onset_eV": null, "reflectance_percent": {"450 nm": 60, "550 nm": 64, "633 nm": 70, "650 nm": 70}, "permittivity_at_633_nm": {"ε1": -14, "ε2": 18}, "interband_ε2": {"0.5 eV": 106, "0.75 eV": 59, "1 eV": 36, "1.25 eV": 28, "1.5 eV": 22, "2 eV": 16, "3 eV": 10, "5 eV": 6.8}, "plasmonic_quality_−ε1/ε2_at_633_nm": 0.8, "colour_CIELAB": {"L*": 84, "a*": 3, "b*": 4, "C*": 5}, "sunlight_absorbed_by_an_opaque_piece_percent": 29, "daylight_through_a_10_nm_film_percent": 26, "width_of_hyperbolic_range_eV": 0.0, "absorption_of_a_small_sphere_in_water_um2_per_um3": {"400 to 700 nm": 18, "700 to 1350 nm": 3.7}, "mean_interband_ε2_from_800_to_2500_nm": 45}, "structure": {"cell": {"a": 4.537, "c": 28.612}, "sites": [["Pd", "6c", 0, 0, 0.0973], ["Pt", "3a", 0, 0, 0], ["Bi", "6c", 0, 0, 0.2014], ["Bi", "6c", 0, 0, 0.3768]], "relaxed_in": "r²SCAN", "starting_structure": "a calculated one from the Alexandria database"}, "ground_state": {"method": "r²SCAN", "program": "dft", "energy_above_hull_meV_per_atom": 66, "magnetic_order": "none"}, "notes_on_the_results": {"notes": ["The free electrons' plasma energy is 6.12 eV (6.3 across c and 5.7 along c). The plasmon is given for light polarised across c, where the crystal conducts best. With the transitions between bands, the lowest plasmon lies at 13.60 eV, where that polarisation's ε₁ rises through zero and ε₂, with the free electrons' part, is 1.2.", "For light polarised across c, the ε₂ of the transitions between bands is already over 1 at 0.3 eV, the lowest energy that is looked at, so no onset is given. A clear window, in which it stays under 1 just above the plasmon, is looked for only where the plasmon lies under 5 eV.", "At 633 nm, depending on the polarisation, it reflects 73% across c and 64% along c, a contrast of 8 points by the unrounded values.", "The absorption of a small sphere of it in water has no strong, clear peak between 0.5 and 5 eV, but rises to 79 μm² per μm³ by 5 eV. The sphere's plasmon needs ε₁ near −3.5 and a small ε₂."]}, "run_times": {"this_property": ["r²SCAN single point with independent-particle optics (7 atoms, 432 k-points, 121 bands, k·p interpolation between the k-points): 70 s on 4 vCPUs (AMD EPYC)."]}}